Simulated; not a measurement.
{"fragment": "cyclo[C(CHCH3)CHCHCHCH]", "formula": "C7H8", "covered_by": "Si*, 18 in the cell, or 15.6 a nm²", "face": "NiSi₂(111)", "about": "Part of a network of reactions for the thermal atomic layer deposition of NiSi2 on itself. The slab was cut from the crystal at rev-vdW-DF2's lattice (a = 5.437 Å), and is 10.9 Å thick, with its lowest 50% of atoms held and Si outermost. In rev-vdW-DF2 it had the lowest surface energy of 18 endings of 9 low-index faces that aren't polar, each in its smallest cell, at chemical potentials midway between those of the film's equilibria with its two neighbouring solids. In rev-vdW-DF2's tests of this slab with Cl, CO and an adatom, a finer k-mesh than the energies' moved an energy of adsorption by up to 0.02 eV (2.5%), a wider cell (where the site was the same) by 0.009 eV (1.1%), and more held layers by 0.01 eV (1.2%), where the percentages are of those energies' mean size.", "method": "Plane-wave PAW DFT in our DFT code. rev-vdW-DF2 made the structures and vibrations, from starts that learned potentials proposed, and r²SCAN+rVV10, optB88-vdW and RPBE are single points on those structures. optB88-vdW is close kin to rev-vdW-DF2, so their agreement shows little. RPBE has no dispersion, so it binds large fragments too weakly, to the slab and to each other. A star marks what is adsorbed. Energies are electronic, with no zero-point energy unless they say so. PET-MAD ran with D3 dispersion. The slab is Ni36Si72, with its lowest 54 atoms held, in a cell of 1.15 nm² by 30 Å, with a dipole correction. Its k-mesh is 2×2 shifted for structures and 3×3 shifted for energies, which are extrapolated from a Gaussian smearing of 0.2 eV. Each energy had a search for lower electronic states. rev-vdW-DF2's also tested for a magnet, and the other methods have spin only where it found one. In a bond or a structure the slab's atoms are marked (s) and the layer's (l), and z is from the slab's highest atom under the layer alone. Atoms count as bonded within 1.22 times the sum of their covalent radii plus 0.1 Å, and hollows of different stacking aren't told apart. Wavenumbers are with the slab held still, so by the reduced mass the stretch of a bond to one of its atoms is too low, by up to about half where that atom is much the lighter. The layer is held still too, so the stretch of a heavy atom's bond to one of its light atoms can be several times too low. The layer serves as the surface. Its atoms stay near their places in the lowest arrangement found in which all touch the slab, and none of the slab's moves by over about 1.8 Å. Each energy is taken against that layer alone. Whatever the equation names is added to the whole layer. Whether such a layer would form, or last at a process's temperature, isn't tested here.", "the_layer_alone_in_rev-vdW-DF2": {"copies_by_their_bonds": {"Si to 1 Ni and 3 Si": 9, "Si to 1 Si": 9}, "contacts_of_bonding_length_between_copies": {"Si–Si": 27}}, "known_errors": ["Against 9 binding energies of H, O and small molecules on Ru, Rh and Ir, derived from measurements, the mean absolute error was 0.33 eV (29% of the mean size) in rev-vdW-DF2, 0.49 (43%) in r²SCAN+rVV10, 0.33 (29%) in optB88-vdW and 0.29 (25%) in RPBE. In rev-vdW-DF2, all of them were too strong. RPBE's error is mostly that of NH₃ and two alkanes, which it binds too weakly or not at all. In rev-vdW-DF2, 7 differences between them of over 0.2 eV (0.61 on average) were 25% off, and 100% had the right sign. So rev-vdW-DF2 missed our pass mark (0.2 eV and 25%, with differences under 50% off and 85% right in sign). Trends between faces are barely tested. No measured case had a halogen, a precursor or a large ligand, or was on Mo or a compound.", "That check is of clean faces. Among spectators only two values were checked, water's binding among O on Ru and CO's barrier to burning among O on Rh (with 0.44 of a layer, against the measured 0.5), and the mean absolute error was 0.18 eV (20% of the mean size) in rev-vdW-DF2, 0.33 (37%) in r²SCAN+rVV10, 0.18 (21%) in optB88-vdW and 0.27 (30%) in RPBE. These are too few for a pass.", "A lower arrangement may exist. A fragment that is no step's reactant has seldom had such a start.", "Of 161 random states and tops on covered faces, a search twice as long from another seed found one lower by over 0.1 eV for 29 (18%), by 1.12 eV at most, and only a higher one for 25. It found one for 1 of the 2 that had none.", "In 14 random cases with no spin in the narrower cells, VASP's r²SCAN+rVV10 gave the saddles' heights over their two ends within 0.008 eV of this program's on average (1.0% of their mean size), and 0.04 eV at worst."], "search": "The learned potential PET-MAD relaxed 112 starts, and then 96 changes to the lowest. Another learned potential relaxed the lowest again, with more starts. DFT relaxed 5 of the proposed structures.", "reaction": "cyclo[C(CHCH3)CHCHCHCH](g) → cyclo[C(CHCH3)CHCHCHCH]*", "its_energy_eV": {"covered": {"rev-vdW-DF2": -2.07, "r²SCAN+rVV10": -2.28, "optB88-vdW": -2.3, "RPBE": -0.74, "range": "1.56 eV, 84% of their mean size (0.23 eV without RPBE)", "signs": "agree"}, "clean": {"rev-vdW-DF2": -2.21, "r²SCAN+rVV10": -2.45, "optB88-vdW": -2.22, "RPBE": -0.88}}, "rise_from_the_clean_face_eV": {"rev-vdW-DF2": 0.14, "r²SCAN+rVV10": 0.17, "optB88-vdW": -0.08, "RPBE": 0.14, "range": "0.25 eV, 189% of their mean size (0.25 eV without RPBE)", "signs": "differ"}, "in_rev-vdW-DF2": {"bonded": "C to 1 Si (×2)", "bonded_on_the_clean_face": "C to 1 Si (×3)", "bonds_to_the_slab_Å": {"C5–Si(l)": [1.96], "C10–Si(l)": [1.98]}, "own_bonds_Å": {"C1–C5": 1.53, "C5–C7": 1.49, "C7–C8": 1.38, "C8–C10": 1.48, "C10–C12": 1.48, "C7–C14": 1.46, "C12–C14": 1.37}, "bader_charge_e": -1.13, "bader_charges_e": {"C1": 0.03, "C5": -0.55, "C7": -0.03, "C8": -0.09, "C10": -0.55, "C12": -0.07, "C14": -0.06}, "work_function_eV": {"the_layer_alone": 4.77, "with_it": 4.09}, "structure_Å": "C1 0.00 0.00 5.39; H2 -1.05 0.25 5.18; H3 0.61 0.86 5.07; H4 0.12 -0.12 6.48; C5 0.41 -1.29 4.67; H6 -0.29 -2.10 4.92; C7 1.81 -1.74 4.94; C8 2.24 -3.05 4.93; H9 1.61 -3.93 4.84; C10 3.72 -3.08 4.97; H11 4.23 -3.86 5.55; C12 4.10 -1.66 5.19; H13 5.13 -1.32 5.32; C14 2.98 -0.89 5.13; H15 2.95 0.20 5.18; Si(l) 0.26 -1.16 2.71; Si(l) 4.06 -3.39 3.04"}, "doubts": ["Some of these results are doubtful; see the notes after them."], "notes_on_the_results": {"doubts": ["cyclo[C(CHCH3)CHCHCHCH]* moves an atom of the slab or the layer by 1.38 Å, so it doesn't simply lie on the face as that was cut."]}, "run_times": ["a search for a fragment's layers with the learned potential PET-MAD (129 atoms): 3,088 s on 16 vCPUs (AMD EPYC).", "anneals by molecular dynamics, and relaxations with a learned potential, and not DFT (126 atoms): 99 s on one shared H100.", "relaxations with a learned potential, and not DFT, 2 runs (126 to 141 atoms): 1 to 26 s each on one shared H100.", "rev-vdW-DF2 relaxation of a slab in our DFT code, 7 runs (126 to 141 atoms): 89 to 519 s each on 16 vCPUs (AMD EPYC, Intel Xeon).", "rev-vdW-DF2 single point on a slab in our DFT code, with a search for lower electronic states, 4 runs (126 to 141 atoms): 62 to 525 s each on 16 vCPUs (AMD EPYC, Intel Xeon).", "a search for a fragment's poses with the learned potential PET-MAD (141 atoms): 2,001 s on 16 vCPUs (Intel Xeon).", "r²SCAN+rVV10 single point on a slab in our DFT code, with a search for lower electronic states, 2 runs (126 to 141 atoms): 263 to 443 s each on 16 vCPUs (AMD EPYC, Intel Xeon).", "optB88-vdW single point on a slab in our DFT code, with a search for lower electronic states, 2 runs (126 to 141 atoms): 90 to 143 s each on 16 vCPUs (AMD EPYC, Intel Xeon).", "RPBE single point on a slab in our DFT code, with a search for lower electronic states, 2 runs (126 to 141 atoms): 53 to 82 s each on 16 vCPUs (AMD EPYC).", "rev-vdW-DF2 force constants of an adsorbate by finite differences in our DFT code, 3 runs (141 atoms): 578 to 1,151 s each on 16 vCPUs (AMD EPYC, Intel Xeon)."]}